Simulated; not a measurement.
{"material": "amorphous Al₀.₈Sc₀.₂O₁.₀₉N₀.₂₇ on GaN", "family": "amorphous insulators on GaN and silicon carbide", "design": {"channel": "GaN", "host": "Al", "guest": "Sc", "share": 0.2, "nitrogen": 0.2}, "what": "one periodic stack of amorphous Al₀.₈Sc₀.₂O₁.₀₉N₀.₂₇ and GaN(0001), with two interfaces", "formula": "Al44Ga120Sc11H18N137O66", "method": "Quenched from the melt with the learned potential PET-MAD, and partly relaxed in r²SCAN with the channel's inner planes held. The barriers use this stack's line-up, HSE06 edges for the channel, and dielectric-dependent PBE0 edges for the vibrating glass. The channel is two mirrored halves, whose backs are capped with hydrogen and face each other across a gap.", "check_against_measurements": {"summary": "Barriers for holes were compared with 18 photoemission values from three groups, mostly of simple oxides on GaN. A change of insulator within one group's values was 0.63 eV off, against 1.03 eV for predicting no change, but among the metal oxides alone it was hardly better than predicting no change. Barriers for electrons failed the same check (1.6 eV off, no better than no change), and oxynitrides, the interface's own dipole and the other properties are unchecked.", "properties": {"barrier for holes": {"bar": "missed, with an error in a change of 0.63 eV, where 0.5 was allowed and predicting no change gives 1.03", "least_change_taken_as_resolved": "0.65 eV"}}, "failed": {"barrier for electrons": "an error in a change of 1.63 eV, against a bar of 0.50 and 1.60 for predicting no change"}}, "known_limit": "Against 12 measured cases on GaN and SiC, ten of this method's conduction edges were within about 0.8 eV, as often high as low. MgO's was about 3 eV too low, and that of an oxide of Al and Ti 1.5 eV too high. So a change in the barrier for electrons between insulators was no better than predicting none.", "caveats": ["By our own rule, a cell is partly crystallised if its cations' strongest Bragg peak is over half a perfect crystal's. Glassy ones have 0.15 to 0.4 of it, and some lie between.", "The hybrid's gaps of these glasses can miss those of real films by about 2 eV either way. Silica's is 9.9 eV against a measured 8.9 (Afanas'ev and Stesmans, 2000), and MgO's barriers on GaN are 2.3 eV for holes and 0.1 for electrons, against a measured 1.2 and 2.8 (Supardan and colleagues, 2019)."], "against_photoemission": "This very pair wasn't compared. In the check's Al₂O₃ on GaN, the insulator's conduction edge over the channel's valence edge is 0.13 eV above the median of 3 series of measurements (whose values span 0.8 eV), and the barrier for holes is within 0.1 eV of the median of 2 series of measurements (whose values span 0.8 eV). Nitrogen moves the valence edge, and this design may miss by another amount.", "quench_ps": 13.8, "partly_crystallised": false, "strongest_bragg_peak_of_the_cations": 0.352, "barriers_ev": {"electrons": 1.865, "holes": 0.642}, "r2scan_gap_at_one_k_point_ev": 1.394, "largest_force_left_ev_angstrom": 0.256, "structure_from_learned_potential": {"lattice_angstrom": [[9.567, 5.524, 0.0], [-9.567, 5.524, 0.0], [0.0, 0.0, 45.841]], "sites_fractional": [["Ga", 0.9953, 0.4966, 0.6126], ["Ga", 0.1616, 0.8327, 0.6105], ["Ga", 0.9904, 0.9941, 0.6129], ["Ga", 0.1555, 0.3282, 0.6112], ["Ga", 0.3281, 0.6681, 0.613], ["Ga", 0.3259, 0.1635, 0.6114], ["Ga", 0.4941, 0.5058, 0.6105], ["Ga", 0.6626, 0.8397, 0.6126], ["Ga", 0.4926, 0.0016, 0.6144], ["Ga", 0.6602, 0.3358, 0.6092], ["Ga", 0.827, 0.666, 0.6089], ["Ga", 0.8256, 0.1728, 0.6105], ["N", 0.1613, 0.6654, 0.5986], ["N", 0.3267, 0.9986, 0.5975], ["N", 0.1585, 0.1624, 0.5981], ["N", 0.3239, 0.498, 0.5988], ["N", 0.4947, 0.8359, 0.5987], ["N", 0.4907, 0.3349, 0.5982], ["N", 0.6626, 0.6722, 0.5971], ["N", 0.8292, 0.0044, 0.5989], ["N", 0.6569, 0.1668, 0.597], ["N", 0.8312, 0.5001, 0.5975], ["N", 0.9948, 0.8321, 0.5974], ["N", 0.9949, 0.3338, 0.5968], ["Ga", 0.1663, 0.6662, 0.5556], ["Ga", 0.3335, 0.9999, 0.5553], ["Ga", 0.1655, 0.1659, 0.5555], ["Ga", 0.3317, 0.4999, 0.5555], ["Ga", 0.4994, 0.8341, 0.556], ["Ga", 0.4983, 0.3332, 0.5551], ["Ga", 0.6661, 0.668, 0.5548], ["Ga", 0.8329, 0.0005, 0.5557], ["Ga", 0.6649, 0.1657, 0.555], ["Ga", 0.8341, 0.4998, 0.5548], ["Ga", 0.0001, 0.8339, 0.5548], ["Ga", 0.9995, 0.3335, 0.5548], ["N", 0.0, 0.5, 0.5414], ["N", 0.1667, 0.8333, 0.5414], ["N", 0.0, 0.0, 0.5414], ["N", 0.1667, 0.3333, 0.5414], ["N", 0.3333, 0.6667, 0.5414], ["N", 0.3333, 0.1667, 0.5414], ["N", 0.5, 0.5, 0.5414], ["N", 0.6667, 0.8333, 0.5414], ["N", 0.5, 0.0, 0.5414], ["N", 0.6667, 0.3333, 0.5414], ["N", 0.8333, 0.6667, 0.5414], ["N", 0.8333, 0.1667, 0.5414], ["Ga", 0.0, 0.5, 0.4987], ["Ga", 0.1667, 0.8333, 0.4987], ["Ga", 0.0, 0.0, 0.4987], ["Ga", 0.1667, 0.3333, 0.4987], ["Ga", 0.3333, 0.6667, 0.4987], ["Ga", 0.3333, 0.1667, 0.4987], ["Ga", 0.5, 0.5, 0.4987], ["Ga", 0.6667, 0.8333, 0.4987], ["Ga", 0.5, 0.0, 0.4987], ["Ga", 0.6667, 0.3333, 0.4987], ["Ga", 0.8333, 0.6667, 0.4987], ["Ga", 0.8333, 0.1667, 0.4987], ["N", 0.1667, 0.6667, 0.4848], ["N", 0.3333, 1.0, 0.4848], ["N", 0.1667, 0.1667, 0.4848], ["N", 0.3333, 0.5, 0.4848], ["N", 0.5, 0.8333, 0.4848], ["N", 0.5, 0.3333, 0.4848], ["N", 0.6667, 0.6667, 0.4848], ["N", 0.8333, 1.0, 0.4848], ["N", 0.6667, 0.1667, 0.4848], ["N", 0.8333, 0.5, 0.4848], ["N", 0.0, 0.8333, 0.4848], ["N", 1.0, 0.3333, 0.4848], ["Ga", 0.1667, 0.6667, 0.4421], ["Ga", 0.3333, 1.0, 0.4421], ["Ga", 0.1667, 0.1667, 0.4421], ["Ga", 0.3333, 0.5, 0.4421], ["Ga", 0.5, 0.8333, 0.4421], ["Ga", 0.5, 0.3333, 0.4421], ["Ga", 0.6667, 0.6667, 0.4421], ["Ga", 0.8333, 1.0, 0.4421], ["Ga", 0.6667, 0.1667, 0.4421], ["Ga", 0.8333, 0.5, 0.4421], ["Ga", 0.0, 0.8333, 0.4421], ["Ga", 1.0, 0.3333, 0.4421], ["N", 0.0, 0.5, 0.4281], ["N", 0.1667, 0.8333, 0.4281], ["N", 0.0, 0.0, 0.4281], ["N", 0.1667, 0.3333, 0.4281], ["N", 0.3333, 0.6667, 0.4281], ["N", 0.3333, 0.1667, 0.4281], ["N", 0.5, 0.5, 0.4281], ["N", 0.6667, 0.8333, 0.4281], ["N", 0.5, 0.0, 0.4281], ["N", 0.6667, 0.3333, 0.4281], ["N", 0.8333, 0.6667, 0.4281], ["N", 0.8333, 0.1667, 0.4281], ["Ga", 0.0, 0.5, 0.3854], ["Ga", 0.1667, 0.8333, 0.3854], ["Ga", 0.0, 0.0, 0.3854], ["Ga", 0.1667, 0.3333, 0.3854], ["Ga", 0.3333, 0.6667, 0.3854], ["Ga", 0.3333, 0.1667, 0.3854], ["Ga", 0.5, 0.5, 0.3854], ["Ga", 0.6667, 0.8333, 0.3854], ["Ga", 0.5, 0.0, 0.3854], ["Ga", 0.6667, 0.3333, 0.3854], ["Ga", 0.8333, 0.6667, 0.3854], ["Ga", 0.8333, 0.1667, 0.3854], ["N", 0.1667, 0.6667, 0.3715], ["N", 0.3333, 1.0, 0.3715], ["N", 0.1667, 0.1667, 0.3715], ["N", 0.3333, 0.5, 0.3715], ["N", 0.5, 0.8333, 0.3715], ["N", 0.5, 0.3333, 0.3715], ["N", 0.6667, 0.6667, 0.3715], ["N", 0.8333, 1.0, 0.3715], ["N", 0.6667, 0.1667, 0.3715], ["N", 0.8333, 0.5, 0.3715], ["N", 0.0, 0.8333, 0.3715], ["N", 1.0, 0.3333, 0.3715], ["H", 0.3333, 1.0, 0.3492], ["H", 0.1667, 0.1667, 0.3492], ["H", 0.3333, 0.5, 0.3492], ["H", 0.5, 0.8333, 0.3492], ["H", 0.6667, 0.6667, 0.3492], ["H", 0.6667, 0.1667, 0.3492], ["H", 0.8333, 0.5, 0.3492], ["H", 0.0, 0.8333, 0.3492], ["H", 1.0, 0.3333, 0.3492], ["Ga", 0.0047, 0.5, 0.0018], ["Ga", 0.1768, 0.8314, 0.9987], ["Ga", 0.0107, 0.9988, 0.9977], ["Ga", 0.1732, 0.3327, 0.0014], ["Ga", 0.3455, 0.6698, 0.9993], ["Ga", 0.3368, 0.1644, 0.9987], ["Ga", 0.5076, 0.5002, 0.0015], ["Ga", 0.6758, 0.8351, 0.0001], ["Ga", 0.5094, 0.0038, 0.9989], ["Ga", 0.6757, 0.332, 0.001], ["Ga", 0.843, 0.6698, 0.0028], ["Ga", 0.8398, 0.1646, 0.9995], ["N", 0.1748, 0.6659, 0.0135], ["N", 0.3384, 0.9984, 0.0132], ["N", 0.1731, 0.1662, 0.0139], ["N", 0.3407, 0.501, 0.0142], ["N", 0.5094, 0.8363, 0.014], ["N", 0.5057, 0.3311, 0.0131], ["N", 0.6744, 0.6687, 0.0147], ["N", 0.8427, 0.9986, 0.0136], ["N", 0.6738, 0.1668, 0.0147], ["N", 0.8388, 0.5002, 0.0149], ["N", 0.0125, 0.8345, 0.014], ["N", 0.0053, 0.334, 0.0144], ["Ga", 0.1681, 0.6673, 0.0565], ["Ga", 0.3339, 0.9996, 0.056], ["Ga", 0.1672, 0.166, 0.0564], ["Ga", 0.3339, 0.5004, 0.0568], ["Ga", 0.5014, 0.8341, 0.0564], ["Ga", 0.5002, 0.3323, 0.0563], ["Ga", 0.6675, 0.6676, 0.0571], ["Ga", 0.8348, 0.9998, 0.0561], ["Ga", 0.6674, 0.166, 0.0567], ["Ga", 0.8337, 0.4996, 0.0574], ["Ga", 0.0027, 0.8348, 0.0565], ["Ga", 0.0002, 0.3329, 0.0568], ["N", 0.0, 0.5, 0.0706], ["N", 0.1667, 0.8333, 0.0706], ["N", 0.0, 0.0, 0.0706], ["N", 0.1667, 0.3333, 0.0706], ["N", 0.3333, 0.6667, 0.0706], ["N", 0.3333, 0.1667, 0.0706], ["N", 0.5, 0.5, 0.0706], ["N", 0.6667, 0.8333, 0.0706], ["N", 0.5, 0.0, 0.0706], ["N", 0.6667, 0.3333, 0.0706], ["N", 0.8333, 0.6667, 0.0706], ["N", 0.8333, 0.1667, 0.0706], ["Ga", 0.0, 0.5, 0.1133], ["Ga", 0.1667, 0.8333, 0.1133], ["Ga", 0.0, 0.0, 0.1133], ["Ga", 0.1667, 0.3333, 0.1133], ["Ga", 0.3333, 0.6667, 0.1133], ["Ga", 0.3333, 0.1667, 0.1133], ["Ga", 0.5, 0.5, 0.1133], ["Ga", 0.6667, 0.8333, 0.1133], ["Ga", 0.5, 0.0, 0.1133], ["Ga", 0.6667, 0.3333, 0.1133], ["Ga", 0.8333, 0.6667, 0.1133], ["Ga", 0.8333, 0.1667, 0.1133], ["N", 0.1667, 0.6667, 0.1273], ["N", 0.3333, 1.0, 0.1273], ["N", 0.1667, 0.1667, 0.1273], ["N", 0.3333, 0.5, 0.1273], ["N", 0.5, 0.8333, 0.1273], ["N", 0.5, 0.3333, 0.1273], ["N", 0.6667, 0.6667, 0.1273], ["N", 0.8333, 1.0, 0.1273], ["N", 0.6667, 0.1667, 0.1273], ["N", 0.8333, 0.5, 0.1273], ["N", 0.0, 0.8333, 0.1273], ["N", 1.0, 0.3333, 0.1273], ["Ga", 0.1667, 0.6667, 0.17], ["Ga", 0.3333, 1.0, 0.17], ["Ga", 0.1667, 0.1667, 0.17], ["Ga", 0.3333, 0.5, 0.17], ["Ga", 0.5, 0.8333, 0.17], ["Ga", 0.5, 0.3333, 0.17], ["Ga", 0.6667, 0.6667, 0.17], ["Ga", 0.8333, 1.0, 0.17], ["Ga", 0.6667, 0.1667, 0.17], ["Ga", 0.8333, 0.5, 0.17], ["Ga", 0.0, 0.8333, 0.17], ["Ga", 1.0, 0.3333, 0.17], ["N", 0.0, 0.5, 0.1839], ["N", 0.1667, 0.8333, 0.1839], ["N", 0.0, 0.0, 0.1839], ["N", 0.1667, 0.3333, 0.1839], ["N", 0.3333, 0.6667, 0.1839], ["N", 0.3333, 0.1667, 0.1839], ["N", 0.5, 0.5, 0.1839], ["N", 0.6667, 0.8333, 0.1839], ["N", 0.5, 0.0, 0.1839], ["N", 0.6667, 0.3333, 0.1839], ["N", 0.8333, 0.6667, 0.1839], ["N", 0.8333, 0.1667, 0.1839], ["Ga", 0.0, 0.5, 0.2266], ["Ga", 0.1667, 0.8333, 0.2266], ["Ga", 0.0, 0.0, 0.2266], ["Ga", 0.1667, 0.3333, 0.2266], ["Ga", 0.3333, 0.6667, 0.2266], ["Ga", 0.3333, 0.1667, 0.2266], ["Ga", 0.5, 0.5, 0.2266], ["Ga", 0.6667, 0.8333, 0.2266], ["Ga", 0.5, 0.0, 0.2266], ["Ga", 0.6667, 0.3333, 0.2266], ["Ga", 0.8333, 0.6667, 0.2266], ["Ga", 0.8333, 0.1667, 0.2266], ["N", 0.1667, 0.6667, 0.2406], ["N", 0.3333, 1.0, 0.2406], ["N", 0.1667, 0.1667, 0.2406], ["N", 0.3333, 0.5, 0.2406], ["N", 0.5, 0.8333, 0.2406], ["N", 0.5, 0.3333, 0.2406], ["N", 0.6667, 0.6667, 0.2406], ["N", 0.8333, 1.0, 0.2406], ["N", 0.6667, 0.1667, 0.2406], ["N", 0.8333, 0.5, 0.2406], ["N", 0.0, 0.8333, 0.2406], ["N", 1.0, 0.3333, 0.2406], ["H", 0.3333, 1.0, 0.2628], ["H", 0.1667, 0.1667, 0.2628], ["H", 0.3333, 0.5, 0.2628], ["H", 0.5, 0.8333, 0.2628], ["H", 0.6667, 0.6667, 0.2628], ["H", 0.6667, 0.1667, 0.2628], ["H", 0.8333, 0.5, 0.2628], ["H", 0.0, 0.8333, 0.2628], ["H", 1.0, 0.3333, 0.2628], ["Sc", 0.5083, 0.1702, 0.9345], ["Al", 0.0531, 0.2315, 0.719], ["O", 0.333, 0.3461, 0.7983], ["Sc", 0.0014, 0.4697, 0.747], ["N", 0.094, 0.4181, 0.7062], ["O", 0.6589, 0.8506, 0.6539], ["Al", 0.287, 0.5529, 0.723], ["Al", 0.6761, 0.368, 0.7204], ["O", 0.2884, 0.1605, 0.753], ["O", 0.5371, 0.5264, 0.9614], ["O", 0.6147, 0.0139, 0.8045], ["O", 0.6836, 0.2315, 0.7016], ["O", 0.1569, 0.8347, 0.6525], ["Sc", 0.4285, 0.399, 0.8856], ["Al", 0.8555, 0.9514, 0.8748], ["O", 0.0009, 0.508, 0.9592], ["Al", 0.6597, 0.5127, 0.6634], ["Al", 0.3857, 0.6755, 0.8937], ["N", 0.8423, 0.1656, 0.9589], ["O", 0.718, 0.9696, 0.8564], ["O", 0.9927, 0.7021, 0.696], ["Al", 0.7898, 0.653, 0.8321], ["Al", 0.7724, 0.0211, 0.8188], ["O", 0.6197, 0.4694, 0.7], ["N", 0.3636, 0.6773, 0.9574], ["O", 0.825, 0.4873, 0.739], ["O", 0.492, 0.483, 0.8465], ["O", 0.3317, 0.03, 0.9108], ["O", 0.4532, 0.7287, 0.8574], ["Sc", 0.9115, 0.7136, 0.7367], ["O", 0.2687, 0.9683, 0.7054], ["N", 0.5105, 0.226, 0.8035], ["Sc", 0.1388, 0.6487, 0.679], ["O", 0.4053, 0.7932, 0.7621], ["Al", 0.8639, 0.84, 0.9375], ["O", 0.1704, 0.9106, 0.8593], ["Al", 0.968, 0.799, 0.6686], ["O", 0.2833, 0.1328, 0.6521], ["N", 0.0212, 0.9171, 0.7433], ["O", 0.3417, 0.6726, 0.6532], ["Al", 0.1667, 0.1834, 0.8715], ["N", 0.4873, 0.0426, 0.654], ["Al", 0.003, 0.6738, 0.941], ["O", 0.1857, 0.8013, 0.9551], ["Al", 0.2617, 0.3024, 0.7644], ["O", 0.8734, 0.8068, 0.8625], ["O", 0.3517, 0.4275, 0.7359], ["Sc", 0.0163, 0.1643, 0.9375], ["Al", 0.5077, 0.6406, 0.8342], ["O", 0.4741, 0.0208, 0.8561], ["Sc", 0.715, 0.3895, 0.7819], ["N", 0.4628, 0.037, 0.7494], ["N", 0.3412, 0.2101, 0.8602], ["O", 0.7352, 0.6864, 0.9153], ["Al", 0.6229, 0.6417, 0.7866], ["O", 0.8721, 0.5363, 0.9145], ["Sc", 0.7575, 0.3726, 0.8818], ["Al", 0.0142, 0.0135, 0.7744], ["Al", 0.848, 0.3191, 0.9407], ["Al", 0.658, 0.795, 0.7254], ["O", 0.0184, 0.4823, 0.6525], ["O", 0.8997, 0.207, 0.8157], ["Al", 0.4998, 0.6891, 0.6678], ["O", 0.1681, 0.3364, 0.9609], ["N", 0.8295, 0.254, 0.755], ["Al", 0.5191, 0.6614, 0.944], ["Al", 0.0502, 0.6553, 0.7998], ["O", 0.0933, 0.0105, 0.8061], ["Al", 0.3155, 0.9986, 0.6677], ["Al", 0.5293, 0.5281, 0.7253], ["Al", 0.4414, 0.1713, 0.7658], ["O", 0.6986, 0.3423, 0.9597], ["N", 0.4871, 0.6576, 0.7067], ["O", 0.7162, 0.2667, 0.8422], ["Al", 0.5663, 0.128, 0.8253], ["N", 0.9796, 0.9688, 0.6551], ["Al", 0.892, 0.3496, 0.8294], ["O", 0.3365, 0.1504, 0.9583], ["Al", 0.3717, 0.8439, 0.9416], ["Al", 0.9174, 0.1866, 0.7771], ["Al", 0.8644, 0.6835, 0.891], ["Al", 0.5387, 0.9122, 0.8694], ["Al", 0.3099, 0.6494, 0.7854], ["O", 0.5275, 0.5485, 0.6506], ["N", 0.6695, 0.6662, 0.7493], ["O", 0.6794, 0.8222, 0.9574], ["O", 0.6939, 0.5377, 0.8012], ["Al", 0.4156, 0.3047, 0.8246], ["O", 0.8431, 0.9739, 0.9124], ["O", 0.8206, 0.6573, 0.6501], ["O", 0.7935, 0.8261, 0.7002], ["N", 0.4846, 0.8562, 0.9076], ["Al", 0.0926, 0.4215, 0.8843], ["O", 0.6646, 0.9574, 0.7366], ["O", 0.6548, 0.3573, 0.6502], ["Al", 0.5543, 0.9608, 0.7667], ["O", 0.9178, 0.4664, 0.8009], ["O", 0.8626, 0.6765, 0.9622], ["Sc", 0.6856, 0.5076, 0.9387], ["O", 0.1576, 0.1444, 0.9096], ["O", 0.6868, 0.7382, 0.8215], ["O", 0.9626, 0.418, 0.8631], ["O", 0.8117, 0.2184, 0.6492], ["O", 0.0067, 0.0664, 0.8563], ["O", 0.205, 0.5252, 0.7591], ["O", 0.965, 0.7326, 0.8188], ["O", 0.4449, 0.5704, 0.9098], ["Al", 0.3267, 0.0395, 0.8715], ["O", 0.2658, 0.7133, 0.7128], ["Sc", 0.6796, 0.0084, 0.9347], ["Al", 0.6502, 0.1983, 0.6637], ["O", 0.1572, 0.1617, 0.7025], ["O", 0.1065, 0.2758, 0.6507], ["Al", 0.3326, 0.8696, 0.7336], ["O", 0.4555, 0.6312, 0.7977], ["N", 0.5111, 0.0066, 0.9578], ["O", 0.8445, 0.9974, 0.7864], ["O", 0.0026, 0.8056, 0.916], ["O", 0.206, 0.6682, 0.8108], ["N", 0.8871, 0.1362, 0.6959], ["Al", 0.8272, 0.9617, 0.6762], ["Al", 0.1896, 0.0334, 0.9335], ["Al", 0.1351, 0.1413, 0.665], ["N", 0.0701, 0.2032, 0.7587], ["O", 0.0032, 0.3402, 0.9173], ["Sc", 0.1756, 0.5021, 0.9429], ["O", 0.2058, 0.3604, 0.8743], ["N", 0.0216, 0.99, 0.9569], ["O", 0.0508, 0.6749, 0.7614], ["Al", 0.1802, 0.0418, 0.726], ["O", 0.206, 0.5871, 0.9006], ["O", 0.5716, 0.3609, 0.9071], ["Al", 0.0469, 0.9074, 0.8366], ["Al", 0.9837, 0.3166, 0.6712], ["Al", 0.7587, 0.1396, 0.7229], ["O", 0.7805, 0.5501, 0.863], ["O", 0.7092, 0.2102, 0.9129], ["O", 0.5649, 0.3355, 0.7496]]}, "structure_after_r2scan": {"lattice_angstrom": [[9.567, 5.524, 0.0], [-9.567, 5.524, 0.0], [0.0, 0.0, 45.841]], "sites_fractional": [["Ga", 0.9973, 0.4991, 0.6137], ["Ga", 0.1657, 0.8343, 0.6109], ["Ga", 0.9893, 0.9933, 0.6134], ["Ga", 0.1558, 0.3282, 0.6118], ["Ga", 0.327, 0.6689, 0.6133], ["Ga", 0.325, 0.1643, 0.6111], ["Ga", 0.4932, 0.506, 0.6107], ["Ga", 0.6608, 0.8398, 0.6123], ["Ga", 0.494, 0.0046, 0.6146], ["Ga", 0.6604, 0.3368, 0.6095], ["Ga", 0.8276, 0.6675, 0.6107], ["Ga", 0.8273, 0.1754, 0.6106], ["N", 0.1612, 0.6652, 0.5983], ["N", 0.3287, 0.0014, 0.597], ["N", 0.1569, 0.1624, 0.598], ["N", 0.3235, 0.4984, 0.5988], ["N", 0.4939, 0.8366, 0.5986], ["N", 0.4913, 0.3362, 0.5982], ["N", 0.6629, 0.6725, 0.5975], ["N", 0.8285, 0.0052, 0.599], ["N", 0.6594, 0.1695, 0.5969], ["N", 0.8321, 0.5023, 0.5983], ["N", 0.9957, 0.8318, 0.5982], ["N", 0.9965, 0.3364, 0.5972], ["Ga", 0.1661, 0.6661, 0.5558], ["Ga", 0.3337, 0.0002, 0.5553], ["Ga", 0.1651, 0.1659, 0.5556], ["Ga", 0.3314, 0.4999, 0.5558], ["Ga", 0.499, 0.8342, 0.5561], ["Ga", 0.4983, 0.3333, 0.5552], ["Ga", 0.6665, 0.6681, 0.5551], ["Ga", 0.8329, 0.0007, 0.5559], ["Ga", 0.665, 0.1659, 0.5551], ["Ga", 0.8345, 0.5006, 0.5555], ["Ga", 0.0001, 0.8336, 0.5555], ["Ga", 0.9998, 0.3342, 0.5552], ["N", 0.0, 0.5, 0.5414], ["N", 0.1667, 0.8333, 0.5414], ["N", 0.0, 0.0, 0.5414], ["N", 0.1667, 0.3333, 0.5414], ["N", 0.3333, 0.6667, 0.5414], ["N", 0.3333, 0.1667, 0.5414], ["N", 0.5, 0.5, 0.5414], ["N", 0.6667, 0.8333, 0.5414], ["N", 0.5, 0.0, 0.5414], ["N", 0.6667, 0.3333, 0.5414], ["N", 0.8333, 0.6667, 0.5414], ["N", 0.8333, 0.1667, 0.5414], ["Ga", 0.0, 0.5, 0.4987], ["Ga", 0.1667, 0.8333, 0.4987], ["Ga", 0.0, 0.0, 0.4987], ["Ga", 0.1667, 0.3333, 0.4987], ["Ga", 0.3333, 0.6667, 0.4987], ["Ga", 0.3333, 0.1667, 0.4987], ["Ga", 0.5, 0.5, 0.4987], ["Ga", 0.6667, 0.8333, 0.4987], ["Ga", 0.5, 0.0, 0.4987], ["Ga", 0.6667, 0.3333, 0.4987], ["Ga", 0.8333, 0.6667, 0.4987], ["Ga", 0.8333, 0.1667, 0.4987], ["N", 0.1667, 0.6667, 0.4848], ["N", 0.3333, 1.0, 0.4848], ["N", 0.1667, 0.1667, 0.4848], ["N", 0.3333, 0.5, 0.4848], ["N", 0.5, 0.8333, 0.4848], ["N", 0.5, 0.3333, 0.4848], ["N", 0.6667, 0.6667, 0.4848], ["N", 0.8333, 1.0, 0.4848], ["N", 0.6667, 0.1667, 0.4848], ["N", 0.8333, 0.5, 0.4848], ["N", 0.0, 0.8333, 0.4848], ["N", 1.0, 0.3333, 0.4848], ["Ga", 0.1667, 0.6667, 0.4421], ["Ga", 0.3333, 1.0, 0.4421], ["Ga", 0.1667, 0.1667, 0.4421], ["Ga", 0.3333, 0.5, 0.4421], ["Ga", 0.5, 0.8333, 0.4421], ["Ga", 0.5, 0.3333, 0.4421], ["Ga", 0.6667, 0.6667, 0.4421], ["Ga", 0.8333, 1.0, 0.4421], ["Ga", 0.6667, 0.1667, 0.4421], ["Ga", 0.8333, 0.5, 0.4421], ["Ga", 0.0, 0.8333, 0.4421], ["Ga", 1.0, 0.3333, 0.4421], ["N", 0.0, 0.5, 0.4281], ["N", 0.1667, 0.8333, 0.4281], ["N", 0.0, 0.0, 0.4281], ["N", 0.1667, 0.3333, 0.4281], ["N", 0.3333, 0.6667, 0.4281], ["N", 0.3333, 0.1667, 0.4281], ["N", 0.5, 0.5, 0.4281], ["N", 0.6667, 0.8333, 0.4281], ["N", 0.5, 0.0, 0.4281], ["N", 0.6667, 0.3333, 0.4281], ["N", 0.8333, 0.6667, 0.4281], ["N", 0.8333, 0.1667, 0.4281], ["Ga", 0.0, 0.5, 0.3854], ["Ga", 0.1667, 0.8333, 0.3854], ["Ga", 0.0, 0.0, 0.3854], ["Ga", 0.1667, 0.3333, 0.3854], ["Ga", 0.3333, 0.6667, 0.3854], ["Ga", 0.3333, 0.1667, 0.3854], ["Ga", 0.5, 0.5, 0.3854], ["Ga", 0.6667, 0.8333, 0.3854], ["Ga", 0.5, 0.0, 0.3854], ["Ga", 0.6667, 0.3333, 0.3854], ["Ga", 0.8333, 0.6667, 0.3854], ["Ga", 0.8333, 0.1667, 0.3854], ["N", 0.1667, 0.6667, 0.3715], ["N", 0.3333, 1.0, 0.3715], ["N", 0.1667, 0.1667, 0.3715], ["N", 0.3333, 0.5, 0.3715], ["N", 0.5, 0.8333, 0.3715], ["N", 0.5, 0.3333, 0.3715], ["N", 0.6667, 0.6667, 0.3715], ["N", 0.8333, 1.0, 0.3715], ["N", 0.6667, 0.1667, 0.3715], ["N", 0.8333, 0.5, 0.3715], ["N", 0.0, 0.8333, 0.3715], ["N", 1.0, 0.3333, 0.3715], ["H", 0.3333, 1.0, 0.3492], ["H", 0.1667, 0.1667, 0.3492], ["H", 0.3333, 0.5, 0.3492], ["H", 0.5, 0.8333, 0.3492], ["H", 0.6667, 0.6667, 0.3492], ["H", 0.6667, 0.1667, 0.3492], ["H", 0.8333, 0.5, 0.3492], ["H", 0.0, 0.8333, 0.3492], ["H", 1.0, 0.3333, 0.3492], ["Ga", 0.0047, 0.5005, 0.0022], ["Ga", 0.177, 0.8326, 0.999], ["Ga", 0.0075, 0.9978, 0.9975], ["Ga", 0.173, 0.3327, 0.0012], ["Ga", 0.3443, 0.6708, 0.9993], ["Ga", 0.3335, 0.1619, 0.9981], ["Ga", 0.5084, 0.501, 0.001], ["Ga", 0.6747, 0.8359, 0.0004], ["Ga", 0.5093, 0.0057, 0.9985], ["Ga", 0.675, 0.3332, 0.0005], ["Ga", 0.8435, 0.6698, 0.0024], ["Ga", 0.8393, 0.167, 0.9988], ["N", 0.1745, 0.6667, 0.0139], ["N", 0.3386, 0.9992, 0.0134], ["N", 0.1712, 0.1654, 0.0136], ["N", 0.3413, 0.5017, 0.0139], ["N", 0.5089, 0.8374, 0.0138], ["N", 0.5037, 0.3305, 0.0126], ["N", 0.6751, 0.6696, 0.0146], ["N", 0.8412, 0.0002, 0.0134], ["N", 0.6736, 0.1686, 0.0145], ["N", 0.8383, 0.5003, 0.015], ["N", 0.0121, 0.835, 0.0141], ["N", 0.0061, 0.3347, 0.0145], ["Ga", 0.1681, 0.6675, 0.0566], ["Ga", 0.334, 0.9998, 0.056], ["Ga", 0.167, 0.1658, 0.0561], ["Ga", 0.334, 0.5005, 0.0565], ["Ga", 0.5013, 0.8345, 0.0563], ["Ga", 0.4998, 0.3321, 0.056], ["Ga", 0.6677, 0.6677, 0.057], ["Ga", 0.8347, 0.0003, 0.056], ["Ga", 0.6674, 0.1663, 0.0565], ["Ga", 0.8335, 0.4997, 0.0573], ["Ga", 0.0026, 0.8348, 0.0565], ["Ga", 0.0001, 0.3328, 0.0567], ["N", 0.0, 0.5, 0.0706], ["N", 0.1667, 0.8333, 0.0706], ["N", 0.0, 0.0, 0.0706], ["N", 0.1667, 0.3333, 0.0706], ["N", 0.3333, 0.6667, 0.0706], ["N", 0.3333, 0.1667, 0.0706], ["N", 0.5, 0.5, 0.0706], ["N", 0.6667, 0.8333, 0.0706], ["N", 0.5, 0.0, 0.0706], ["N", 0.6667, 0.3333, 0.0706], ["N", 0.8333, 0.6667, 0.0706], ["N", 0.8333, 0.1667, 0.0706], ["Ga", 0.0, 0.5, 0.1133], ["Ga", 0.1667, 0.8333, 0.1133], ["Ga", 0.0, 0.0, 0.1133], ["Ga", 0.1667, 0.3333, 0.1133], ["Ga", 0.3333, 0.6667, 0.1133], ["Ga", 0.3333, 0.1667, 0.1133], ["Ga", 0.5, 0.5, 0.1133], ["Ga", 0.6667, 0.8333, 0.1133], ["Ga", 0.5, 0.0, 0.1133], ["Ga", 0.6667, 0.3333, 0.1133], ["Ga", 0.8333, 0.6667, 0.1133], ["Ga", 0.8333, 0.1667, 0.1133], ["N", 0.1667, 0.6667, 0.1273], ["N", 0.3333, 1.0, 0.1273], ["N", 0.1667, 0.1667, 0.1273], ["N", 0.3333, 0.5, 0.1273], ["N", 0.5, 0.8333, 0.1273], ["N", 0.5, 0.3333, 0.1273], ["N", 0.6667, 0.6667, 0.1273], ["N", 0.8333, 1.0, 0.1273], ["N", 0.6667, 0.1667, 0.1273], ["N", 0.8333, 0.5, 0.1273], ["N", 0.0, 0.8333, 0.1273], ["N", 1.0, 0.3333, 0.1273], ["Ga", 0.1667, 0.6667, 0.17], ["Ga", 0.3333, 1.0, 0.17], ["Ga", 0.1667, 0.1667, 0.17], ["Ga", 0.3333, 0.5, 0.17], ["Ga", 0.5, 0.8333, 0.17], ["Ga", 0.5, 0.3333, 0.17], ["Ga", 0.6667, 0.6667, 0.17], ["Ga", 0.8333, 1.0, 0.17], ["Ga", 0.6667, 0.1667, 0.17], ["Ga", 0.8333, 0.5, 0.17], ["Ga", 0.0, 0.8333, 0.17], ["Ga", 1.0, 0.3333, 0.17], ["N", 0.0, 0.5, 0.1839], ["N", 0.1667, 0.8333, 0.1839], ["N", 0.0, 0.0, 0.1839], ["N", 0.1667, 0.3333, 0.1839], ["N", 0.3333, 0.6667, 0.1839], ["N", 0.3333, 0.1667, 0.1839], ["N", 0.5, 0.5, 0.1839], ["N", 0.6667, 0.8333, 0.1839], ["N", 0.5, 0.0, 0.1839], ["N", 0.6667, 0.3333, 0.1839], ["N", 0.8333, 0.6667, 0.1839], ["N", 0.8333, 0.1667, 0.1839], ["Ga", 0.0, 0.5, 0.2266], ["Ga", 0.1667, 0.8333, 0.2266], ["Ga", 0.0, 0.0, 0.2266], ["Ga", 0.1667, 0.3333, 0.2266], ["Ga", 0.3333, 0.6667, 0.2266], ["Ga", 0.3333, 0.1667, 0.2266], ["Ga", 0.5, 0.5, 0.2266], ["Ga", 0.6667, 0.8333, 0.2266], ["Ga", 0.5, 0.0, 0.2266], ["Ga", 0.6667, 0.3333, 0.2266], ["Ga", 0.8333, 0.6667, 0.2266], ["Ga", 0.8333, 0.1667, 0.2266], ["N", 0.1667, 0.6667, 0.2406], ["N", 0.3333, 1.0, 0.2406], ["N", 0.1667, 0.1667, 0.2406], ["N", 0.3333, 0.5, 0.2406], ["N", 0.5, 0.8333, 0.2406], ["N", 0.5, 0.3333, 0.2406], ["N", 0.6667, 0.6667, 0.2406], ["N", 0.8333, 1.0, 0.2406], ["N", 0.6667, 0.1667, 0.2406], ["N", 0.8333, 0.5, 0.2406], ["N", 0.0, 0.8333, 0.2406], ["N", 1.0, 0.3333, 0.2406], ["H", 0.3333, 1.0, 0.2628], ["H", 0.1667, 0.1667, 0.2628], ["H", 0.3333, 0.5, 0.2628], ["H", 0.5, 0.8333, 0.2628], ["H", 0.6667, 0.6667, 0.2628], ["H", 0.6667, 0.1667, 0.2628], ["H", 0.8333, 0.5, 0.2628], ["H", 0.0, 0.8333, 0.2628], ["H", 1.0, 0.3333, 0.2628], ["Sc", 0.4969, 0.1719, 0.9345], ["Al", 0.0444, 0.2205, 0.7196], ["O", 0.3142, 0.3402, 0.8005], ["Sc", 0.0036, 0.4584, 0.7465], ["N", 0.0905, 0.405, 0.7081], ["O", 0.6534, 0.8504, 0.6537], ["Al", 0.2814, 0.5454, 0.7235], ["Al", 0.6857, 0.3746, 0.7213], ["O", 0.2881, 0.1679, 0.7533], ["O", 0.5424, 0.5311, 0.961], ["O", 0.6083, 0.013, 0.804], ["O", 0.6867, 0.2368, 0.7018], ["O", 0.1917, 0.839, 0.6509], ["Sc", 0.4313, 0.4009, 0.8856], ["Al", 0.8652, 0.9759, 0.8745], ["O", 0.0063, 0.5112, 0.9601], ["Al", 0.6473, 0.5048, 0.6643], ["Al", 0.3892, 0.675, 0.8933], ["N", 0.8433, 0.1748, 0.9583], ["O", 0.7147, 0.9664, 0.8553], ["O", 0.9848, 0.7179, 0.6966], ["Al", 0.7984, 0.6392, 0.8292], ["Al", 0.7662, 0.0207, 0.8181], ["O", 0.6194, 0.4694, 0.7016], ["N", 0.3627, 0.6795, 0.9575], ["O", 0.837, 0.4949, 0.7401], ["O", 0.5018, 0.4767, 0.8465], ["O", 0.3298, 0.0237, 0.9104], ["O", 0.4614, 0.725, 0.8573], ["Sc", 0.9217, 0.7195, 0.7392], ["O", 0.2608, 0.9809, 0.7023], ["N", 0.5001, 0.2214, 0.8041], ["Sc", 0.1411, 0.674, 0.6785], ["O", 0.4026, 0.7644, 0.7642], ["Al", 0.8413, 0.8498, 0.9386], ["O", 0.1861, 0.8999, 0.8563], ["Al", 0.9104, 0.7979, 0.676], ["O", 0.2807, 0.1343, 0.6511], ["N", 0.0254, 0.9187, 0.7457], ["O", 0.3394, 0.6718, 0.6533], ["Al", 0.1651, 0.1907, 0.8728], ["N", 0.4956, 0.0507, 0.6538], ["Al", 0.0068, 0.6745, 0.9415], ["O", 0.1878, 0.8067, 0.9563], ["Al", 0.2564, 0.3046, 0.7653], ["O", 0.913, 0.8487, 0.8632], ["O", 0.3571, 0.431, 0.7372], ["Sc", 0.0187, 0.1665, 0.9368], ["Al", 0.5237, 0.6382, 0.8354], ["O", 0.4825, 0.0274, 0.857], ["Sc", 0.7145, 0.3697, 0.7827], ["N", 0.4047, 0.9911, 0.7561], ["N", 0.3339, 0.2056, 0.8609], ["O", 0.7581, 0.7018, 0.9141], ["Al", 0.6345, 0.6413, 0.7863], ["O", 0.8761, 0.5264, 0.9163], ["Sc", 0.7646, 0.3816, 0.8815], ["Al", 0.013, 0.0157, 0.776], ["Al", 0.8513, 0.3326, 0.9394], ["Al", 0.6534, 0.7989, 0.7255], ["O", 0.0232, 0.4926, 0.6541], ["O", 0.8916, 0.2043, 0.8144], ["Al", 0.4945, 0.6873, 0.6679], ["O", 0.1695, 0.3361, 0.9607], ["N", 0.8227, 0.2521, 0.7552], ["Al", 0.5156, 0.6628, 0.9446], ["Al", 0.0688, 0.6502, 0.8005], ["O", 0.0791, 0.0129, 0.8097], ["Al", 0.3222, 0.0053, 0.6673], ["Al", 0.5301, 0.5349, 0.7252], ["Al", 0.4284, 0.156, 0.7669], ["O", 0.6947, 0.3457, 0.9594], ["N", 0.4854, 0.66, 0.7068], ["O", 0.7196, 0.2816, 0.8394], ["Al", 0.5644, 0.1293, 0.8253], ["N", 0.9699, 0.9701, 0.6554], ["Al", 0.8987, 0.3517, 0.8288], ["O", 0.3233, 0.1377, 0.9578], ["Al", 0.3734, 0.8475, 0.9407], ["Al", 0.9092, 0.1807, 0.7766], ["Al", 0.8912, 0.7159, 0.8895], ["Al", 0.5383, 0.9092, 0.8687], ["Al", 0.3145, 0.6223, 0.7881], ["O", 0.5174, 0.5425, 0.6513], ["N", 0.6756, 0.6727, 0.7485], ["O", 0.6767, 0.822, 0.9576], ["O", 0.7054, 0.5332, 0.7985], ["Al", 0.405, 0.2978, 0.8248], ["O", 0.8337, 0.9783, 0.9124], ["O", 0.8035, 0.6554, 0.6518], ["O", 0.791, 0.8319, 0.6985], ["N", 0.4845, 0.857, 0.9071], ["Al", 0.097, 0.4221, 0.8841], ["O", 0.6509, 0.9572, 0.7369], ["O", 0.6548, 0.3589, 0.6504], ["Al", 0.5311, 0.9437, 0.7671], ["O", 0.9309, 0.4677, 0.7994], ["O", 0.8652, 0.6739, 0.9621], ["Sc", 0.6935, 0.5148, 0.9374], ["O", 0.1449, 0.1248, 0.9092], ["O", 0.702, 0.7298, 0.8225], ["O", 0.9665, 0.4181, 0.8627], ["O", 0.818, 0.2251, 0.6493], ["O", 0.997, 0.1293, 0.8615], ["O", 0.2014, 0.5072, 0.7612], ["O", 0.9757, 0.7253, 0.8175], ["O", 0.4577, 0.5786, 0.9099], ["Al", 0.3285, 0.038, 0.8712], ["O", 0.2417, 0.6928, 0.7157], ["Sc", 0.6812, 0.0272, 0.9325], ["Al", 0.6558, 0.2037, 0.664], ["O", 0.1487, 0.1569, 0.7031], ["O", 0.1064, 0.276, 0.6513], ["Al", 0.2772, 0.8104, 0.7462], ["O", 0.4691, 0.6213, 0.799], ["N", 0.5109, 0.0111, 0.9574], ["O", 0.8374, 0.9927, 0.7861], ["O", 0.0327, 0.8097, 0.9151], ["O", 0.214, 0.6478, 0.8135], ["N", 0.8783, 0.134, 0.6966], ["Al", 0.8174, 0.9725, 0.6746], ["Al", 0.1701, 0.003, 0.9315], ["Al", 0.1327, 0.138, 0.6656], ["N", 0.0639, 0.1991, 0.7594], ["O", 0.0069, 0.3442, 0.9171], ["Sc", 0.1759, 0.5015, 0.9426], ["O", 0.225, 0.3735, 0.8783], ["N", 0.008, 0.9835, 0.9566], ["O", 0.0969, 0.6989, 0.7623], ["Al", 0.1833, 0.043, 0.7264], ["O", 0.2098, 0.589, 0.9007], ["O", 0.5766, 0.3659, 0.9063], ["Al", 0.0572, 0.894, 0.8354], ["Al", 0.9888, 0.3237, 0.6721], ["Al", 0.7525, 0.1386, 0.723], ["O", 0.8043, 0.5734, 0.8638], ["O", 0.7138, 0.2177, 0.9118], ["O", 0.5724, 0.3088, 0.7502]]}, "definitions": "The barrier for holes is the channel's valence edge less the insulator's, and that for electrons is the insulator's conduction edge less the channel's. By our own rule, the glass's valence edge passes over one filled level for every 20 anions, which in oxides usually puts it 0.2 to 0.7 eV under the highest, and with nitrogen can put it further. Its conduction edge passes over up to as many empty levels that are spread over fewer than ten atoms.", "run_times": ["r²SCAN and HSE06 on the channel's crystal (4 atoms): 11 s on 16 vCPUs (Intel Xeon).", "melt, quench and vibrations of the glass with PET-MAD, 6 runs (130 atoms): 1,307 to 3,997 s each on 4 vCPUs (AMD EPYC, Intel Xeon).", "r²SCAN relaxation of the glass in the DFT code, 6 runs (130 atoms): 165 to 505 s each on 16 vCPUs (Intel Xeon).", "levels of the glass in the DFT code, once with HSE06 and twice with dielectric-dependent PBE0, 6 runs (130 atoms): 205 to 364 s each on 16 vCPUs (AMD EPYC, Intel Xeon).", "melt and quench of the insulator on the channel with PET-MAD, 10 runs (306 atoms): 1,041 to 4,025 s each on 16 vCPUs (AMD EPYC, Intel Xeon).", "r²SCAN relaxation of the stack in the DFT code, 10 runs (396 atoms): 287 to 646 s each on 16 vCPUs (AMD EPYC, Intel Xeon)."]}